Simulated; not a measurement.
{"formula": "Al2(CN2)3", "space_group": "R-3c", "property": "point defect", "of": {"defect": "interstitial Al"}, "method": {"name": "HSE06 supercell at one k-point, with the atoms held where r²SCAN left them after a search in PBEsol, and corrected for its size", "program": "VASP 6.6.1, with our DFT code for the band gap and the permittivities, and pydefect 0.10.1 for the correction"}, "notes": ["Charges from +3 to −3 were calculated, in a supercell of 88 atoms whose images lie 10.9 Å apart. There, at one mean-value k-point, away from Γ, VASP relaxed 17 defect structures with PBEsol, and then, with r²SCAN, the best at each charge that the defect held. A relaxation stops, often at its first step in the second functional, once it is predicted to gain under 4 meV more in the first or 8 meV in the second, and that gain is counted. One that runs out of steps may have up to 50 meV left. The size correction (after Kumagai and Oba) uses a static permittivity of 5.9 to 14.1 by axis.", "Only its likeliest places were calculated, so a lower one may have been missed. Only the nearest neighbours are listed, so longer bonds may be left out.", "The remaining notes are on the crystal's structure and ground state.", "The gap in r²SCAN is typically 20 to 30% too narrow, by our tests."], "caution": "Some of these results are doubtful; see the notes after them.", "structure": {"cell": {"a": 5.429, "c": 27.472}, "sites": [["Al", "12c", 0, 0, 0.1652], ["C", "18e", 0.3137, 0, 0.25], ["N", "36f", 0.001, 0.3874, 0.54]], "relaxed_in": "r²SCAN", "starting_structure": "a calculated one from the Alexandria database"}, "values": {"host_band_gap_eV": 4.17, "stable_charges": [3, 1, -1, -3], "transition_levels": [{"charges": "+3/+1", "above_valence_band_eV": 2.17, "below_conduction_band_eV": 2.0}, {"charges": "+1/-1", "above_valence_band_eV": 2.96, "below_conduction_band_eV": 1.22}, {"charges": "-1/-3", "above_valence_band_eV": 3.74, "below_conduction_band_eV": 0.43}]}, "ground_state": {"method": "r²SCAN", "program": "our DFT code", "energy_above_hull_meV_per_atom": 70, "magnetic_order": "none"}, "notes_on_the_results": {"notes": ["VASP then ran HSE06 on eight of the defect's structures and on the perfect cell, with the atoms held. Those are the states that were stable in r²SCAN or might become so, and the hybrid hasn't tested any other charge. The valence-band top is the perfect cell's highest level, moved by r²SCAN's step from its k-point to the true top, and the gap of 4.2 eV is HSE06's by our DFT code.", "As the Fermi level rises through the gap, the defect's charge goes from +3 to +1, then −1, then −3. (+3/+1) lies 2.17 eV above the valence-band top and 2.00 eV below the conduction-band bottom. It takes more than one electron at once (negative U), and there the charge +2 lies 0.64 eV higher. (+1/−1) lies 2.96 eV above the valence-band top and 1.22 eV below the conduction-band bottom. It takes more than one electron at once (negative U), and there the charge 0 lies 0.51 eV higher. (−1/−3) lies 3.74 eV above the valence-band top and 0.43 eV below the conduction-band bottom. It takes more than one electron at once (negative U), and there the charge −2 lies 0.54 eV higher.", "Counting from the valence-band top, the study from r²SCAN's energies, in the same gap, has (+3/+2) at 2.22 eV; (+2/+1) at 2.26 eV; (+1/−1) at 3.03 eV; (−1/−3) at 3.87 eV. That study's energy at a charge of +2 isn't plain r²SCAN's, whose self-interaction tends to spread a carrier. The trapped electron's energy is taken from its orbital, as calculated in the same structure without that carrier. Not all of that study's levels are settled.", "At a charge of +3, it has 6 N at 2.05 Å. At a charge of +1, it has 6 N at 1.94 to 2.18 Å, and 2 C atoms have moved 0.7 to 0.8 Å off their sites. At a charge of −1, it has 5 N at 1.94 to 2.30 Å, and 4 C atoms have moved 0.7 to 0.8 Å off their sites. At a charge of −3, it has 6 N at 1.98 to 2.34 Å, and 4 C atoms have moved 0.7 to 0.8 Å off their sites.", "With self-interaction taken out, the study in r²SCAN traps an electron 1.96 eV from the conduction-band bottom, at a charge of +2. Methods can differ by half an eV or more on such a carrier, even on one structure.", "HSE06 often makes so wide a gap too narrow, by a few tenths of an eV or, in the widest, by over 2 eV, so levels may lie further from one edge or both than is given, and one just inside the true gap may be missed."], "on_the_method": {"known_error": "This sort of defect wasn't checked systematically, but donors' levels deeper than 0.1 eV were 0.3 eV from measured ones on average, and anion vacancies' 0.5 eV."}}, "run_times": {"this_property": ["Our DFT code, r²SCAN single point (22 atoms, 49 k-points): 4 s on 4 vCPUs (AMD EPYC 9R45).", "Our DFT code, HSE06 single point with band energies (22 atoms, 25 k-points, bands at 2 k-points): 28 s on 16 vCPUs (AMD EPYC).", "Our DFT code, r²SCAN single point with band energies (22 atoms, 108 k-points, bands at 4 k-points): 8 s on 4 vCPUs (AMD EPYC).", "Our DFT code, r²SCAN DFPT Γ-point phonons, permittivity and Born charges with their ground state (22 atoms, 49 k-points, further k-points of its own for the field's response): 25 s on 16 vCPUs (AMD EPYC).", "pydefect, finite-size charge corrections, 33 runs: 2 to 3 s each on 4 vCPUs (AMD EPYC), summing to 71 s.", "Its runs, timed or not, include those on the perfect crystal, and the semilocal search for the defect's structures."]}}